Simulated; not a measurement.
{"fragment": "SiH2OC(CF3)(CHC(CF3)(O))", "formula": "SiC5H3O2F6", "face": "Rh(211)", "about": "Part of a network of reactions for the thermal atomic layer deposition of Rh on itself. The slab was cut from the crystal at rev-vdW-DF2's lattice (a = 3.811 Å), and is 8.4 Å thick, with its lowest 50% of atoms held. It has (111) terraces three atoms wide, between (100) steps. In rev-vdW-DF2's tests of this slab with Cl, CO and an adatom, a finer k-mesh than the energies' moved an energy of adsorption by up to 0.02 eV (1.3%), a wider cell (where the site was the same) by 0.006 eV (0.4%), and more held layers by 0.03 eV (1.7%), where the percentages are of those energies' mean size. The clean slab has no moment in rev-vdW-DF2, but r²SCAN+rVV10 has a magnetic state that is 2 meV an atom lower, which isn't used.", "method": "Plane-wave PAW DFT. rev-vdW-DF2 made the structures and vibrations, from starts that learned potentials proposed, and r²SCAN+rVV10, optB88-vdW and RPBE are single points on those structures. optB88-vdW is close kin to rev-vdW-DF2, so their agreement shows little, and RPBE has no dispersion, so it binds large fragments too weakly. A star marks what is adsorbed. Each fragment is alone in its cell on a clean face, where a film that grows is crowded and rough. Energies are electronic, with no zero-point energy unless they say so. The slab is Rh120, with its lowest 60 atoms held, in a cell of 1.78 nm² by 25 Å, with a dipole correction. Its k-mesh is 2×2 shifted for structures and 2×2 shifted for energies, which are extrapolated from a Gaussian smearing of 0.2 eV. Each energy had a search for lower electronic states. rev-vdW-DF2's also tested for a magnet, and the other methods have spin only where it found one. Free molecules and solids were relaxed in rev-vdW-DF2 too, in cells and meshes of their own, and each method has one cutoff for them and the slab. Atoms count as bonded within 1.22 times the sum of their covalent radii plus 0.1 Å, and hollows of different stacking aren't told apart. Wavenumbers are with the slab held still, so by the reduced mass the stretch of a bond to one of its atoms is too low, by up to about half where that atom is much the lighter.", "search": "The learned potential PET-MAD relaxed 112 starts, which were made by docking it at random sites. It then tried 96 changes to the lowest. Another learned potential relaxed 144 more starts. DFT relaxed 4 of the proposed structures.", "known_errors": ["Against 9 binding energies of H, O and small molecules on Ru, Rh and Ir, derived from measurements, the mean absolute error was 0.33 eV (29% of the mean size) in rev-vdW-DF2, 0.49 (43%) in r²SCAN+rVV10, 0.33 (29%) in optB88-vdW and 0.29 (25%) in RPBE. In rev-vdW-DF2, all of them were too strong. RPBE's error is mostly that of NH₃ and two alkanes, which it binds too weakly or not at all. In rev-vdW-DF2, 7 differences between them of over 0.2 eV (0.61 on average) were 25% off, and 100% had the right sign. So rev-vdW-DF2 missed our pass mark (0.2 eV and 25%, with differences under 50% off and 85% right in sign). Trends between faces are barely tested. No measured case had a halogen, a precursor or a large ligand, or was on Mo or a compound.", "A random 75 early fragments were searched again, about three times as hard and from another seed. In rev-vdW-DF2 that found a state over 0.1 eV lower (3% of a mean formation energy) in 6 of them, by at most 0.8 eV. The larger ones among them had had about 50 to 65 starts on PET-MAD, where later ones have 112."], "first_starts_that_became_something_else_on_PET-MAD": {"SiHOC(CF3)(CHC(CF3)(O))* + H*": 53, "SiOC(CF3)(CHC(CF3)(O))* + 2 H*": 20, "cyclo[C(CF3)(CHC(CF3)(O))OSiH2]*": 5, "cyclo[C(CF3)(CHC(CF3)(O))OSi]* + 2 H*": 4, "others": 7}, "formation_energy_eV": {"reaction": "2 H2O(g) + 5 CH4(g) + SiH4(g) + 6 HF(g) → SiH2OC(CF3)(CHC(CF3)(O))* + 15.5 H2(g)", "rev-vdW-DF2": 6.18, "r²SCAN+rVV10": 6.08, "optB88-vdW": 6.12, "RPBE": 10.57, "range": "4.49 eV, 62% of their mean size (0.10 eV without RPBE)", "signs": "agree"}, "in_rev-vdW-DF2": {"bonded": "O to 2 Rh; C to 1 Rh (×3); O to 1 Rh; Si to 5 Rh; H to 1 Rh (×2)", "bonds_to_the_slab_Å": {"O1–Rh(s)": [2.13, 2.19], "C2–Rh(s)": [2.08], "C3–Rh(s)": [2.21], "C5–Rh(s)": [2.2], "O6–Rh(s)": [2.21], "Si7–Rh(s)": [2.31, 2.47, 2.54, 2.54, 2.54], "H8–Rh(s)": [1.68], "H9–Rh(s)": [1.76]}, "own_bonds_Å": {"O1–C2": 1.4, "C2–C3": 1.52, "C3–C5": 1.49, "C5–O6": 1.42, "O6–Si7": 1.81, "Si7–H8": 1.81, "Si7–H9": 1.7, "C5–C10": 1.54, "C10–F11": 1.36, "C10–F12": 1.35, "C10–F13": 1.35, "C2–C14": 1.54, "C14–F15": 1.37, "C14–F16": 1.35, "C14–F17": 1.35}, "bader_charge_e": -0.48, "bader_charges_e": {"O1": -0.92, "C2": 0.44, "C3": -0.09, "C5": 0.39, "O6": -1.2, "Si7": 1.79, "C10": 1.75, "F11": -0.64, "F12": -0.61, "F13": -0.63, "C14": 1.73, "F15": -0.64, "F16": -0.64, "F17": -0.61}, "work_function_eV": {"clean": 5.14, "with_it": 5.47}, "d_band_centre_of_the_bonded_atoms_when_clean_eV": -1.76, "largest_move_of_a_slab_atom_Å": 0.27, "wavenumbers_cm-1": "48 59 66 76 94 105 132 156 164 201 213 229 254 265 309 317 342 360 385 448 465 476 484 499 503 515 539 548 568 602 657 674 693 735 766 859 894 929 982 999 1040 1075 1092 1104 1121 1164 1187 1301 1362 1591 2962", "structure_Å": "O1 0.00 0.00 1.21; C2 -0.56 -1.28 1.26; C3 -2.06 -1.22 1.05; H4 -2.40 -0.22 1.37; C5 -3.05 -2.23 1.51; O6 -2.73 -3.61 1.55; Si7 -1.83 -4.79 0.50; H8 -0.12 -4.81 1.10; H9 -2.36 -6.13 1.40; C10 -3.74 -1.94 2.86; F11 -4.15 -0.65 2.93; F12 -2.91 -2.15 3.91; F13 -4.82 -2.73 3.04; C14 0.01 -1.91 2.55; F15 1.38 -2.00 2.50; F16 -0.44 -3.15 2.82; F17 -0.28 -1.13 3.61; Rh(s) -0.53 0.81 -0.69; Rh(s) 1.83 -0.13 0.02; Rh(s) 0.03 -1.96 -0.62; Rh(s) -2.40 -1.04 -1.13; Rh(s) -4.61 -1.59 0.09; Rh(s) -4.25 -4.16 0.04; Rh(s) -1.91 -3.65 -1.50; Rh(s) -1.35 -6.36 -1.44; Rh(s) 0.44 -4.60 -0.47; Rh(s) -3.42 -6.73 0.13"}, "doubts": ["Some of these results are doubtful; see the notes after them."], "notes_on_the_results": {"doubts": ["In DFT 3 of its 4 starts didn't stay whole, and the lowest of those became SiHOC(CF3)(CHC(CF3)(O))* + H*, so this minimum may be a high and short-lived one, whose energy is no guide to how strongly the face binds it."]}, "run_times": ["a search for a fragment's poses with the learned potential PET-MAD (137 atoms): 2,042 s on 16 vCPUs (Intel Xeon).", "relaxations with a learned potential, and not DFT (137 atoms): 35 s on one shared H100.", "rev-vdW-DF2 relaxation of a slab, 5 runs (120 to 137 atoms): 124 to 2,715 s each on 16 vCPUs (AMD EPYC, Intel Xeon).", "rev-vdW-DF2 single point on a slab, with a search for lower electronic states, 3 runs (120 to 137 atoms): 351 to 678 s each on 16 vCPUs (AMD EPYC, Intel Xeon).", "r²SCAN+rVV10 single point on a slab, with a search for lower electronic states, 2 runs (120 to 137 atoms): 295 to 1,500 s each on 16 vCPUs (AMD EPYC, Intel Xeon).", "optB88-vdW single point on a slab, with a search for lower electronic states, 2 runs (120 to 137 atoms): 85 to 174 s each on 16 vCPUs (AMD EPYC).", "RPBE single point on a slab, with a search for lower electronic states, 2 runs (120 to 137 atoms): 104 to 174 s each on 16 vCPUs (AMD EPYC, Intel Xeon).", "rev-vdW-DF2 force constants of an adsorbate by finite differences in the DFT code, 3 runs (137 atoms): 2,314 to 2,571 s each on 16 vCPUs (AMD EPYC, Intel Xeon)."]}